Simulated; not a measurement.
{"series": "the step H in the O vacancy → the vacancy + H on a nearby anion, in a cell of charge +1, at the O vacancy of amorphous HfO₂ in a stack of amorphous HfO₂ on monolayer WS₂, by its depth at interface 1, monolayer WS₂ under amorphous HfO₂", "what_changes": "its depth, and with it the local bonds and strain, which differ from site to site", "about": "These values are gathered from the members' own records, and the series may have further members that aren't given here. A pair of members is compared in the methods that have both. The methods disagree on it if two put it in opposite orders, each by more than any stated margin, and it's otherwise too close to tell if one is within that margin. Signs are counted likewise. A percentage is null where the mean size is within the margin. Agreement between methods doesn't show that they're right.", "quantities": [{"quantity": "the barrier from the start, in eV", "methods_and_checks": ["Plane-wave PAW DFT, with waves that fade out about a cutoff of 510 eV and end at 561, the one k-point (¼, ¼, ¼) and 0.01 eV of Gaussian smearing. A learned potential proposed each route, and r²SCAN and HSE06 each relaxed its ends and its elastic band, unless a member's note says otherwise. The other hybrids are single points on HSE06's path, and the other functionals on r²SCAN's. Each member has its own lowest route, so the partner atoms can differ, as well as what the series changes. A route has a start and an end. Each is this route's own local minimum, with the reactants or the products side by side, and their lowest form can lie well under it. In this stack r²SCAN has rVV10 and HSE06 has D3(BJ), and the others have no dispersion. Against 10 measured activation energies of H₂'s reaction with dangling bonds and of the H's loss, with zero-point terms, HSE06 was 0.35 eV off on average (16% of their size). That missed our marks, but beat predicting no change between like cases. The others' mean misses were: HISS 0.36 eV (17%), r²SCAN 0.39 eV (18%). At the Si and Ge of a channel, its barriers counted from H₂ in the gas were on average 0.33 eV too low (21%), and its energies to free an H atom 0.48 eV too high (18%). Some of the measured barriers count from H₂ dissolved in the oxide, which could move that first error by 0.1 eV (6%) either way. Those are all in Si, SiGe, SiC or SiO₂, and no other material's, passivant's or step's energy was checked."], "members": [{"member": "at a depth of 1.1 Å (O160, which was bonded to two Hf)", "note": "The two paths differ in whether Hf52–O143 changes, so some of the functionals' spread may come from that.", "HSE06": 2.9, "HISS": 3.1, "r²SCAN": 2.84}, {"member": "at a depth of 2.1 Å (O124, which was bonded to three Hf)", "note": "In r²SCAN another route's end, with the products placed otherwise, lies 0.27 eV under this one's, so the barrier from there is that much higher. The two paths differ in whether Hf77–O121 changes, so some of the functionals' spread may come from that.", "HSE06": 2.56, "HISS": 2.75, "r²SCAN": 2.51}, {"member": "at a depth of 3.2 Å (O166, which was bonded to three Hf)", "note": "In r²SCAN another route's end, with the products placed otherwise, lies 0.25 eV under this one's, so the barrier from there is that much higher. The two paths differ in whether Hf52–O143 changes, so some of the functionals' spread may come from that.", "HSE06": 2.43, "HISS": 2.64, "r²SCAN": 2.46}, {"member": "at a depth of 6.1 Å (O159, which was bonded to three Hf)", "HSE06": 2.8, "HISS": 3.03, "r²SCAN": 2.75}], "agreement": {"margin": 0.05, "all methods": {"on_each_member's_sign": {"agree": 4, "disagree": 0}, "on_each_pair's_order": {"agree": 5, "disagree": 0, "too_close_to_tell": 1}}, "HISS against HSE06": {"on_each_member's_sign": {"agree": 4, "disagree": 0}, "on_each_pair's_order": {"agree": 6, "disagree": 0}, "mean_difference": 0.208, "mean_absolute_difference_as_percent_of_the_mean_size": 7.8, "mean_absolute_difference_in_changes_between_members_as_percent_of_their_mean_size": 7.9}, "r²SCAN against HSE06": {"on_each_member's_sign": {"agree": 4, "disagree": 0}, "on_each_pair's_order": {"agree": 5, "disagree": 0, "too_close_to_tell": 1}, "mean_difference": -0.0325, "mean_absolute_difference_as_percent_of_the_mean_size": 1.8, "mean_absolute_difference_in_changes_between_members_as_percent_of_their_mean_size": 16.4}}}, {"quantity": "the reverse barrier, in eV", "methods_and_checks": ["Plane-wave PAW DFT, with waves that fade out about a cutoff of 510 eV and end at 561, the one k-point (¼, ¼, ¼) and 0.01 eV of Gaussian smearing. A learned potential proposed each route, and r²SCAN and HSE06 each relaxed its ends and its elastic band, unless a member's note says otherwise. The other hybrids are single points on HSE06's path, and the other functionals on r²SCAN's. Each member has its own lowest route, so the partner atoms can differ, as well as what the series changes. A route has a start and an end. Each is this route's own local minimum, with the reactants or the products side by side, and their lowest form can lie well under it. In this stack r²SCAN has rVV10 and HSE06 has D3(BJ), and the others have no dispersion. Against 10 measured activation energies of H₂'s reaction with dangling bonds and of the H's loss, with zero-point terms, HSE06 was 0.35 eV off on average (16% of their size). That missed our marks, but beat predicting no change between like cases. The others' mean misses were: HISS 0.36 eV (17%), r²SCAN 0.39 eV (18%). At the Si and Ge of a channel, its barriers counted from H₂ in the gas were on average 0.33 eV too low (21%), and its energies to free an H atom 0.48 eV too high (18%). Some of the measured barriers count from H₂ dissolved in the oxide, which could move that first error by 0.1 eV (6%) either way. Those are all in Si, SiGe, SiC or SiO₂, and no other material's, passivant's or step's energy was checked."], "members": [{"member": "at a depth of 1.1 Å (O160, which was bonded to two Hf)", "note": "The two paths differ in whether Hf52–O143 changes, so some of the functionals' spread may come from that.", "HSE06": 0.65, "HISS": 0.69, "r²SCAN": 0.7}, {"member": "at a depth of 2.1 Å (O124, which was bonded to three Hf)", "note": "In r²SCAN another route's end, with the products placed otherwise, lies 0.27 eV under this one's, so the barrier from there is that much higher. The two paths differ in whether Hf77–O121 changes, so some of the functionals' spread may come from that.", "HSE06": 0.3, "HISS": 0.38}, {"member": "at a depth of 3.2 Å (O166, which was bonded to three Hf)", "note": "In r²SCAN another route's end, with the products placed otherwise, lies 0.25 eV under this one's, so the barrier from there is that much higher. The two paths differ in whether Hf52–O143 changes, so some of the functionals' spread may come from that.", "HSE06": 0.47, "HISS": 0.57, "r²SCAN": 0.42}, {"member": "at a depth of 6.1 Å (O159, which was bonded to three Hf)", "HSE06": 0.29, "HISS": 0.36, "r²SCAN": 0.23}], "agreement": {"margin": 0.05, "all methods": {"on_each_member's_sign": {"agree": 4, "disagree": 0}, "on_each_pair's_order": {"agree": 5, "disagree": 0, "too_close_to_tell": 1}}, "HISS against HSE06": {"on_each_member's_sign": {"agree": 4, "disagree": 0}, "on_each_pair's_order": {"agree": 5, "disagree": 0, "too_close_to_tell": 1}, "mean_difference": 0.0725, "mean_absolute_difference_as_percent_of_the_mean_size": 17.0, "mean_absolute_difference_in_changes_between_members_as_percent_of_their_mean_size": 15.2}, "r²SCAN against HSE06": {"on_each_member's_sign": {"agree": 3, "disagree": 0}, "on_each_pair's_order": {"agree": 3, "disagree": 0}, "mean_difference": -0.02, "mean_absolute_difference_as_percent_of_the_mean_size": 11.3, "mean_absolute_difference_in_changes_between_members_as_percent_of_their_mean_size": 30.6}}}, {"quantity": "the reaction energy, in eV", "methods_and_checks": ["Plane-wave PAW DFT, with waves that fade out about a cutoff of 510 eV and end at 561, the one k-point (¼, ¼, ¼) and 0.01 eV of Gaussian smearing. A learned potential proposed each route, and r²SCAN and HSE06 each relaxed its ends and its elastic band, unless a member's note says otherwise. The other hybrids are single points on HSE06's path, and the other functionals on r²SCAN's. Each member has its own lowest route, so the partner atoms can differ, as well as what the series changes. A route has a start and an end. Each is this route's own local minimum, with the reactants or the products side by side, and their lowest form can lie well under it. In this stack r²SCAN has rVV10 and HSE06 has D3(BJ), and the others have no dispersion. Against 10 measured activation energies of H₂'s reaction with dangling bonds and of the H's loss, with zero-point terms, HSE06 was 0.35 eV off on average (16% of their size). That missed our marks, but beat predicting no change between like cases. The others' mean misses were: HISS 0.36 eV (17%), r²SCAN 0.39 eV (18%). At the Si and Ge of a channel, its barriers counted from H₂ in the gas were on average 0.33 eV too low (21%), and its energies to free an H atom 0.48 eV too high (18%). Some of the measured barriers count from H₂ dissolved in the oxide, which could move that first error by 0.1 eV (6%) either way. Those are all in Si, SiGe, SiC or SiO₂, and no other material's, passivant's or step's energy was checked."], "members": [{"member": "at a depth of 1.1 Å (O160, which was bonded to two Hf)", "note": "The two paths differ in whether Hf52–O143 changes, so some of the functionals' spread may come from that.", "HSE06": 2.25, "HISS": 2.41, "r²SCAN": 2.14}, {"member": "at a depth of 2.1 Å (O124, which was bonded to three Hf)", "note": "In r²SCAN another route's end, with the products placed otherwise, lies 0.27 eV under this one's, so the barrier from there is that much higher. The two paths differ in whether Hf77–O121 changes, so some of the functionals' spread may come from that.", "HSE06": 2.27, "HISS": 2.37}, {"member": "at a depth of 3.2 Å (O166, which was bonded to three Hf)", "note": "In r²SCAN another route's end, with the products placed otherwise, lies 0.25 eV under this one's, so the barrier from there is that much higher. The two paths differ in whether Hf52–O143 changes, so some of the functionals' spread may come from that.", "HSE06": 1.96, "HISS": 2.07, "r²SCAN": 2.04}, {"member": "at a depth of 6.1 Å (O159, which was bonded to three Hf)", "HSE06": 2.51, "HISS": 2.67, "r²SCAN": 2.52}], "agreement": {"margin": 0.05, "all methods": {"on_each_member's_sign": {"agree": 4, "disagree": 0}, "on_each_pair's_order": {"agree": 5, "disagree": 0, "too_close_to_tell": 1}}, "HISS against HSE06": {"on_each_member's_sign": {"agree": 4, "disagree": 0}, "on_each_pair's_order": {"agree": 5, "disagree": 0, "too_close_to_tell": 1}, "mean_difference": 0.133, "mean_absolute_difference_as_percent_of_the_mean_size": 5.9, "mean_absolute_difference_in_changes_between_members_as_percent_of_their_mean_size": 13.8}, "r²SCAN against HSE06": {"on_each_member's_sign": {"agree": 3, "disagree": 0}, "on_each_pair's_order": {"agree": 3, "disagree": 0}, "mean_difference": -0.00667, "mean_absolute_difference_as_percent_of_the_mean_size": 3.0, "mean_absolute_difference_in_changes_between_members_as_percent_of_their_mean_size": 34.5}}}]}